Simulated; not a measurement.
{"formula": "CePtCd", "space_group": "P-62m", "property": "a calculation that gave no result", "of": {"calculation": "harmonic phonons", "settings": {"functional": "r2SCAN", "listed": true, "wide": true}}, "method": {"name": "harmonic phonons, for the crystal as relaxed in r²SCAN", "program": "dft"}, "notes": ["The remaining notes are on the crystal's structure and ground state.", "r²SCAN leaves the 4f electron of trivalent Ce at the Fermi level, which can make an insulator a metal. A partly filled 4f shell has several states in r²SCAN, and a calculation can end in one that is up to 0.1 eV per atom above the lowest.", "r²SCAN can give a metal moments that are too large, or that the real one lacks, and can choose the wrong order."], "caution": "Some of these results are doubtful; see the notes after them.", "structure": {"cell": {"a": 7.679, "c": 4.069}, "sites": [["Ce", "3f", 0.4088, 0, 0], ["Pt", "1a", 0, 0, 0], ["Pt", "2d", "1/3", "2/3", 0.5], ["Cd", "3g", 0.7518, 0, 0.5]], "relaxed_in": "r²SCAN", "starting_structure": "a calculated one from the Materials Project"}, "ground_state": {"method": "r²SCAN", "program": "dft", "energy_above_hull_meV_per_atom": 0, "magnetic_order": "ferromagnetic", "kind_of_order_is_decided_in_this_method": false}, "notes_on_the_results": {"notes": ["The spectrum isn't settled, since in the runs for the forces the crystal didn't keep the energy or the gap with which it relaxed.", "The remaining notes are on the crystal's structure and ground state.", "The magnetic order is undecided, since the lowest states are too close to rank with confidence."]}, "run_times": {"this_calculation": ["r²SCAN single point (9 atoms, 576 k-points, spin-polarised): 10 min on 4 vCPUs (Intel Xeon)."]}}